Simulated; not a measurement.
{"material": "P6/mmm LaZn₅(0001) on P6₃/mmc Ta₂GaC(0001)", "family": "joints between two conductors", "design": {"substrate": "Ta2GaC", "film": "LaZn5", "fit": 1}, "method": "One abrupt interface between two stoichiometric slabs in vacuum, at 0 K, with the film strained to the substrate. Indices are on the axes of each space group's standard setting. Each crystal was relaxed beforehand in r²SCAN+rVV10 in VASP. The learned potential PET-MAD ranked its faces and endings, and with D3 chose the arrangement, and but for magnetic metals and some other magnets set the film's thinning and inner displacements and each slab's far face, which DFT holds as they are. r²SCAN+rVV10 in our DFT code (PAW, 480 eV, dipole correction) relaxed up to 6 Å on each side of the interface, and the same atoms of each slab alone, for up to three pairs of endings. The values are those of the pair with the highest work of separation less the cost of its two cuts, which is the potential's less what the bare slabs gain in DFT.", "check_against_measurements": {"summary": "The works were compared with published values for 30 pairs. The 6 pairs of solid elements, whose values rest on estimated surface energies, were 0.27 J/m² off (root mean square), but the 24 of a metal on a carbide, nitride or boride, mostly measured as liquid drops and then raised by 28% (the median by which the solid metals' calculated surface energies exceed their liquids' measured surface tensions), were 1.3 J/m² too high on average, and their differences hardly beat predicting none (1.15 against 1.26 J/m²). The work functions of 41 faces, nearly all of elements, were 0.31 eV off, and 0.11 eV too low on average. Works between other compounds, and the distance, are unchecked. About a fifth of the library was added after this comparison: most of its magnets, ordered alloys and semimetals, every crystal of over 24 atoms, and those with Pr, Nd or a noble gas.", "properties": {"work of separation": {"bar": "missed, with an error in a change of 1.18 J/m², against a bar of 0.45 and 1.44 for predicting no change", "least_change_taken_as_resolved": "1.45 J/m²"}, "contact potential": {"bar": "missed, with an error in a change of 0.41 eV, against a bar of 0.30 and 0.82 for predicting no change", "least_change_taken_as_resolved": "0.45 eV"}}}, "warnings": ["Nothing tests how far the two crystals would react in time, or whether this interface could be grown. Other faces, endings or oxygen contents can give very different values."], "substrate": {"formula": "Ta2GaC", "space_group": "P6_3/mmc", "lattice_lengths_A": [3.097, 3.097, 13.534], "face": "(0001)", "cells_in_the_ending": 1, "outer_planes_before_relaxing": "Ta, C at 1.2 Å, Ta at 2.5 Å", "on_the_relaxed_bare_face": "each element's outermost atom lies at a depth of 0.0 Å for Ta, 1.2 Å for C and 4.6 Å for Ga", "bare_work_function_eV": 5.08}, "film": {"formula": "LaZn5", "space_group": "P6/mmm", "lattice_lengths_A": [5.41, 5.41, 4.183], "face": "(0001)", "cells_in_the_ending": 1, "outer_planes_before_relaxing": "Zn₃, LaZn₂ at 2.1 Å", "on_the_relaxed_bare_face": "each element's outermost atom lies at a depth of 0.0 Å for Zn and 2.1 Å for La", "note": "The lattice lengths are the unstrained crystal's, and the bare levels the strained film's.", "bare_work_function_eV": 4.77}, "fit": "1 cell of LaZn₅(0001) on 3 of Ta₂GaC(0001), with [2-1-10] along [1-100], in 24.9 Å² and 42 atoms; the film is strained by −0.9% and −0.9% in the plane and +0.8% along its normal", "values": {"work_of_separation_J_per_m2": 4.36, "shortest_distance_across_A": 2.73, "contact_potential_eV": -0.31}, "standard_errors": {}, "definitions": {"work_of_separation_J_per_m2": "The energy to part the interface into two relaxed slabs, with the film still strained.", "shortest_distance_across_A": "The shortest distance between an atom of the substrate and one of the film.", "contact_potential_eV": "The film's work function less the substrate's, on the bare faces that join."}, "search": ["the learned potential PET-MAD, with D3's dispersion, relaxed 32 placings of 4 pairs of endings, and has a work of separation of 4.42 J/m² for this one", "Ta₂GaC ends, before relaxing and in one cell of its face, in Ta, C at 1.2 Å, Ta at 2.5 Å", "LaZn₅ ends, before relaxing and in one cell of its face, in Zn₃, LaZn₂ at 2.1 Å"], "other_endings": ["in the same DFT with LaZn₅ ending in LaZn₂, Zn₃ at 2.1 Å, which ranks 0.85 J/m² behind: contact potential −1.30 eV and work of separation 3.50 J/m², with a bare work function of 3.78 eV for LaZn₅ and Zn–Ta nearest across (its joined cell's furthest atom, of La, moved 0.36 Å)"], "bonding": "shortest distance across 2.73 Å (Zn–Ta, the film's atom first); contacts within 1.17 times their covalent radii and 0.7 Å of both atoms' shortest: Zn–Ta 48.2 per nm² at 2.73–3.41 Å", "structure": {"cell_A": [[0.0, 5.363, 0.0], [-4.645, -2.682, 0.0], [0.0, 0.0, 38.4]], "symbols": "Ga Ta C Ta Ga Ta C Ta Ga Ta C Ta Ga Ta C Ta Ga Ta C Ta Ga Ta C Ta La Zn Zn Zn Zn Zn La Zn Zn Zn Zn Zn La Zn Zn Zn Zn Zn", "substrate_atoms": 24, "positions_from_the_learned_potential_A": [[-3.09, 1.79, 7.18], [-1.55, 0.9, 9.3], [-3.09, 0.0, 10.54], [-3.1, 1.79, 11.79], [-1.55, 0.89, 13.95], [-3.1, 1.81, 16.1], [-3.1, -0.03, 17.33], [-1.55, 0.9, 18.48], [-4.64, -0.89, 7.18], [-3.1, -1.78, 9.3], [-4.64, -2.68, 10.54], [-4.64, -0.89, 11.79], [-3.1, -1.79, 13.95], [-4.64, -0.89, 16.09], [-4.62, -2.66, 17.33], [-3.1, -1.79, 18.76], [-1.55, 4.47, 7.18], [-4.64, 0.9, 9.3], [-1.55, 2.68, 10.54], [-1.55, -0.89, 11.79], [0.0, 3.58, 13.95], [-1.56, -0.9, 16.1], [-1.58, 2.7, 17.33], [-0.0, 3.58, 18.48], [-3.1, -1.77, 31.22], [-1.55, 0.91, 31.22], [-4.64, 0.91, 31.22], [-3.1, 0.9, 29.11], [-0.79, 2.25, 29.12], [-0.78, -0.43, 29.12], [-3.1, -1.78, 26.99], [-1.55, 0.9, 27.0], [-0.01, 3.59, 27.0], [-3.1, 0.9, 24.9], [-0.78, 2.24, 24.9], [-0.78, -0.44, 24.9], [-3.1, -1.78, 22.87], [-1.55, 0.9, 22.8], [-0.0, 3.59, 22.8], [-3.1, 1.02, 20.72], [-0.68, 2.19, 20.72], [-0.87, -0.49, 20.72]], "relaxed_positions_A": [[-3.09, 1.79, 7.18], [-1.55, 0.9, 9.3], [-3.09, 0.0, 10.54], [-3.1, 1.79, 11.79], [-1.55, 0.89, 13.95], [-3.1, 1.81, 16.1], [-3.1, -0.03, 17.35], [-1.55, 0.9, 18.48], [-4.64, -0.89, 7.18], [-3.1, -1.78, 9.3], [-4.64, -2.68, 10.54], [-4.64, -0.89, 11.79], [-3.1, -1.79, 13.95], [-4.62, -0.9, 16.11], [-4.61, -2.66, 17.35], [-3.1, -1.79, 18.76], [-1.55, 4.47, 7.18], [-4.64, 0.9, 9.3], [-1.55, 2.68, 10.54], [-1.55, -0.89, 11.79], [0.0, 3.58, 13.95], [-1.57, -0.9, 16.1], [-1.57, 2.7, 17.35], [0.0, 3.58, 18.48], [-3.1, -1.78, 31.3], [-1.55, 0.9, 31.3], [-4.64, 0.9, 31.3], [-3.1, 0.9, 29.19], [-0.78, 2.25, 29.2], [-0.78, -0.44, 29.2], [-3.1, -1.78, 27.07], [-1.55, 0.9, 27.08], [-0.0, 3.58, 27.08], [-3.1, 0.9, 24.96], [-0.78, 2.24, 24.96], [-0.78, -0.44, 24.96], [-3.1, -1.78, 22.94], [-1.55, 0.9, 22.83], [-0.0, 3.58, 22.83], [-3.09, 0.99, 20.74], [-0.69, 2.19, 20.73], [-0.85, -0.49, 20.74]], "largest_force_eV_per_A": 0.026}, "run_times": ["structure search with the learned potential PET-MAD and D3 (42 atoms): 107 s on 16 vCPUs (AMD EPYC).", "r²SCAN+rVV10 relaxation of a slab in our DFT code, 5 runs (18 to 42 atoms): 20 to 86 s each on 16 vCPUs (AMD EPYC).", "r²SCAN+rVV10 single point of a slab in our DFT code, 5 runs (18 to 42 atoms): 28 to 78 s each on 16 vCPUs (AMD EPYC, Intel Xeon)."]}